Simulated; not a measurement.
{"step": "Ru(C6H6)(chd)* → Ru(cyclo[CH2CHCHCHCHCH])(C6H6)* + H*", "covered_by": "Al*, 24 in the cell, or 14.9 a nm²", "abbreviations": {"chd": "1,3-cyclohexadiene, C6H8", "C6H6": "benzene, C6H6"}, "face": "RuAl(100)", "about": "Part of a network of reactions for the thermal atomic layer deposition of RuAl on itself. The slab was cut from the crystal at rev-vdW-DF2's lattice (a = 2.993 Å), and is 8.8 Å thick, with its lowest 57% of atoms held and Al outermost. In rev-vdW-DF2 it had the lowest surface energy of 8 endings of 5 low-index faces that aren't polar, each in its smallest cell, at chemical potentials midway between those of the film's equilibria with its two neighbouring solids. In rev-vdW-DF2's tests of this slab with Cl, CO and an adatom, a finer k-mesh than the energies' moved an energy of adsorption by up to 0.02 eV (0.9%), a wider cell (where the site was the same) by 0.02 eV (0.9%), and more held layers by 0.02 eV (1.2%), where the percentages are of those energies' mean size.", "method": "Plane-wave PAW DFT in our DFT code. rev-vdW-DF2 made the structures and vibrations, from starts that learned potentials proposed, and r²SCAN+rVV10, optB88-vdW and RPBE are single points on those structures. optB88-vdW is close kin to rev-vdW-DF2, so their agreement shows little. RPBE has no dispersion, so it binds large fragments too weakly, to the slab and to each other. A star marks what is adsorbed. Energies are electronic, with no zero-point energy unless they say so. PET-MAD ran with D3 dispersion. The slab is Al72Ru54, with its lowest 72 atoms held, in a cell of 1.61 nm² by 32.5 Å, with a dipole correction. Its k-mesh is 2×2 shifted for structures and 3×3 for energies, which are extrapolated from a Gaussian smearing of 0.2 eV. Each energy had a search for lower electronic states. rev-vdW-DF2's also tested for a magnet, and the other methods have spin only where it found one. In a bond or a structure the slab's atoms are marked (s) and the layer's (l), and z is from the slab's highest atom under the layer alone. Atoms count as bonded within 1.22 times the sum of their covalent radii plus 0.1 Å, and hollows of different stacking aren't told apart. Wavenumbers are with the slab held still, so by the reduced mass the stretch of a bond to one of its atoms is too low, by up to about half where that atom is much the lighter. The layer is held still too, so the stretch of a heavy atom's bond to one of its light atoms can be several times too low. The layer serves as the surface. Its atoms stay near their places in the lowest arrangement found in which all touch the slab, and none of the slab's moves by over about 1.8 Å. Each energy is taken against that layer alone. Whatever the equation names is added to the whole layer. Whether such a layer would form, or last at a process's temperature, isn't tested here. Each reactant and product is at its lowest found, in a cell of its own with the whole layer. But Ru(C6H6)(chd)* was sought by landing the free molecule, so a lower form may lie behind a barrier. A path may pass through such a form, and the values still count from the given one.", "the_layer_alone_in_rev-vdW-DF2": {"copies_by_their_bonds": {"Al to 4 Al and 1 Ru": 12, "Al to 4 Al": 6, "no bond to the slab": 6}, "contacts_of_bonding_length_between_copies": {"Al–Al": 60}}, "search": "The learned potential PET-MAD began 18 scans and 40 guesses with the bonds half made, and refined the lowest. DFT tried 2 of its lowest paths, and a lower one may exist. Moves between sites are taken to be faster than the step.", "known_errors": ["Against 15 barriers of small molecules on Ru, Rh, Ir and NiAl, derived from measurements (three are those of functionals that match molecular beams, one of them RPBE), the mean absolute error was 0.41 eV (46% of the mean size) in rev-vdW-DF2, 0.50 (55%) in r²SCAN+rVV10, 0.35 (39%) in optB88-vdW and 0.16 (18%) in RPBE. On average rev-vdW-DF2 put the 7 from the gas 0.56 eV (77%) too low, the 5 splittings on the surface 0.29 eV (31%) too low and the 3 recombinations 0.28 eV (22%) too high. In rev-vdW-DF2, 29 differences between them of over 0.2 eV (0.87 on average) were 58% off, and 86% had the right sign. So rev-vdW-DF2 missed our pass mark (0.2 eV and 25%, with differences under 50% off and 85% right in sign). RPBE met it. Trends between faces are barely tested. No measured case had a halogen, a precursor or a large ligand, or was on Mo or a silicide.", "In all 26 whole reactions that were checked against tabulated enthalpies (of metal halides, carbonyls and RuO₄), all four methods put the way from the gaseous precursor to the film too far uphill, by a mean 1.6 to 1.9 eV a molecule (47% to 57% of the mean size). Their spread doesn't show this error, and how it's shared among the steps is unknown.", "That check is of clean faces. Among spectators only two values were checked, water's binding among O on Ru and CO's barrier to burning among O on Rh (with 0.44 of a layer, against the measured 0.5), and the mean absolute error was 0.18 eV (20% of the mean size) in rev-vdW-DF2, 0.33 (37%) in r²SCAN+rVV10, 0.18 (21%) in optB88-vdW and 0.27 (30%) in RPBE. These are too few for a pass.", "A lower arrangement may exist. A fragment that is no step's reactant has seldom had such a start.", "Of 161 random states and tops on covered faces, a search twice as long from another seed found one lower by over 0.1 eV for 29 (18%), by 1.12 eV at most, and only a higher one for 25. It found one for 1 of the 2 that had none.", "In 14 random cases with no spin in the narrower cells, VASP's r²SCAN+rVV10 gave the saddles' heights over their two ends within 0.008 eV of this program's on average (1.0% of their mean size), and 0.04 eV at worst."], "outcome": "The top is a saddle that was converged on DFT's forces, with a negative curvature along its mode. DFT relaxations from its two sides gave the structures before and after it. Those could stop at 0.05 eV/Å, so either may be a shelf and no true minimum.", "top_above_the_reactants_eV": {"covered": {"rev-vdW-DF2": 0.81, "r²SCAN+rVV10": 0.66, "optB88-vdW": 0.9, "RPBE": 0.81, "range": "0.24 eV, 30% of their mean size (0.24 eV without RPBE)"}, "clean": {"rev-vdW-DF2": 0.76, "r²SCAN+rVV10": 0.98, "optB88-vdW": 0.8, "RPBE": 1.12}}, "top_above_the_free_molecule_eV": {"covered": {"rev-vdW-DF2": -0.01, "r²SCAN+rVV10": -0.15, "optB88-vdW": -0.07, "RPBE": 1.14, "range": "1.29 eV, 377% of their mean size (0.14 eV without RPBE)", "signs": "differ, but only by RPBE's"}, "clean": {"rev-vdW-DF2": 0.12, "r²SCAN+rVV10": 0.3, "optB88-vdW": 0.05, "RPBE": 1.33}}, "rise_of_the_top_from_the_clean_face_eV": {"rev-vdW-DF2": -0.14, "r²SCAN+rVV10": -0.45, "optB88-vdW": -0.12, "RPBE": -0.2, "range": "0.33 eV, 145% of their mean size (0.33 eV without RPBE)", "signs": "agree"}, "rates": {"about": "By transition-state theory, at kT/h over the highest in free energy of the top and the two sides, with no tunnelling, diffusion or count of equivalent paths. Where two fragments meet, a constant is per site, and is to be multiplied by both coverages. The adsorbate's atoms vibrate harmonically on a rigid slab, with imaginary modes and those under 50 cm⁻¹ raised to that, which understates the entropy of what is loosely bound. They leave out the layer's own vibrations and the entropy of its arrangements. The products apart have no energy here, so no rise to them is counted.", "°C": [200, 300, 400], "forward": {"rev-vdW-DF2_zero_point_change_to_the_top_eV": -0.14, "rev-vdW-DF2_prefactor_over_the_top_at_300_°C_per_s": "2.5e+11", "log10_rate_constant_per_s": {"rev-vdW-DF2": [4.2, 5.4, 6.4], "r²SCAN+rVV10": [5.8, 6.8, 7.5], "optB88-vdW": [3.3, 4.7, 5.7], "RPBE": [4.2, 5.5, 6.4], "range": [2.5, 2.1, 1.8], "range_without_RPBE": [2.5, 2.1, 1.8]}}, "from_the_gas": {"about": "Of an ideal gas that is trapped at every collision, and then either leaves or takes this step, on 15 sites a nm².", "collisions_per_site_and_s_at_10_Pa": [5000.0, 4600.0, 4200.0], "log10_chance_per_collision": {"rev-vdW-DF2": [-4.7, -4.8, -4.9], "r²SCAN+rVV10": [-3.3, -3.6, -3.9], "optB88-vdW": [-4.1, -4.3, -4.4], "RPBE": [-17.0, -14.9, -13.5], "range": [13.7, 11.3, 9.6], "range_without_RPBE": [1.4, 1.2, 1.0]}}}, "in_rev-vdW-DF2": {"apart": {"Ru(C6H6)(chd)*": "no bond to the slab"}, "along_the_path": {"before": {"eV_against_the_top_on_the_structures_mesh": -0.11, "parting_C11–H12_Å": 1.2, "bonded": "C to 1 Al (×2)"}, "top": {"eV_against_the_top_on_the_structures_mesh": 0.0, "parting_C11–H12_Å": 1.56, "bonded": "C to 1 Al (×2)"}, "after": {"eV_against_the_top_on_the_structures_mesh": -0.35, "parting_C11–H12_Å": 2.5, "bonded": "C to 1 Al (×2)"}}, "at_the_top": {"bonds_to_the_slab_Å": {"C20–Al(l)": [2.05], "C22–Al(l)": [2.05]}, "own_bonds_Å": {"Ru1–C2": 2.22, "Ru1–C4": 2.21, "C2–C4": 1.43, "Ru1–C6": 2.27, "C4–C6": 1.41, "C6–C8": 1.52, "Ru1–C11": 2.25, "C8–C11": 1.52, "Ru1–H12": 1.67, "Ru1–C14": 2.19, "C2–C14": 1.42, "C11–C14": 1.45, "Ru1–C16": 2.12, "Ru1–C18": 2.19, "C16–C18": 1.44, "C18–C20": 1.51, "C20–C22": 1.54, "Ru1–C24": 2.2, "C22–C24": 1.51, "Ru1–C26": 2.14, "C16–C26": 1.44, "C24–C26": 1.44}, "bader_charge_e": -1.16, "bader_charges_e": {"Ru1": 0.65, "C2": -0.09, "C4": -0.09, "C6": -0.1, "C8": 0.09, "C11": -0.05, "C14": -0.1, "C16": -0.14, "C18": -0.11, "C20": -0.55, "C22": -0.55, "C24": -0.12, "C26": -0.13}, "work_function_eV": {"the_layer_alone": 4.27, "with_it": 3.75}, "wavenumbers_cm-1": "673i 24 34 48 71 77 81 131 183 192 276 303 360 372 396 406 449 458 475 497 554 564 572 590 603 644 762 776 808 809 823 835 856 870 874 877 887 899 915 936 952 956 986 1007 1028 1031 1037 1060 1079 1097 1113 1120 1122 1168 1188 1256 1281 1297 1300 1354 1367 1391 1399 1402 1431 1435 1474 1868 2867 2914 2939 2992 3004 3018 3032 3037 3043 3062 3075 3077 3097", "structure_Å": "Ru1 0.00 0.00 7.02; C2 0.74 -1.71 8.23; H3 0.99 -2.70 7.85; C4 1.71 -0.65 8.26; H5 2.68 -0.81 7.79; C6 1.33 0.61 8.75; H7 2.05 1.43 8.69; C8 0.21 0.68 9.77; H9 -0.09 1.73 9.93; H10 0.47 0.25 10.76; C11 -0.91 -0.07 9.07; H12 -1.09 0.92 7.89; H13 -1.94 0.10 9.41; C14 -0.61 -1.40 8.59; H15 -1.40 -2.14 8.44; C16 0.84 0.35 5.10; H17 1.90 0.19 4.91; C18 0.28 1.60 5.55; H19 0.99 2.39 5.80; C20 -1.05 2.07 4.99; H21 -1.42 2.92 5.59; C22 -2.08 0.93 4.97; H23 -2.93 1.17 5.63; C24 -1.45 -0.37 5.41; H25 -2.15 -1.21 5.54; C26 -0.12 -0.72 5.01; H27 0.19 -1.74 4.78; Al(l) -0.67 2.85 3.14; Al(l) -2.90 0.61 3.13"}}, "notes": ["Ru(C6H6)(chd)* is taken as it lands from the gas, with no full bond from its Ru to the slab. A form with one may be much lower, and may be the one in which it lands on another face.", "In RPBE the reactant lies above the free molecule at this structure, so barriers and rates from that state mean little there."], "doubts": ["Some of these results are doubtful; see the notes after them."], "notes_on_the_results": {"doubts": ["The layer itself may not last. In rev-vdW-DF2 a structure of it in which a copy rose out of contact with the slab lay 0.27 eV lower, and was set aside."]}, "run_times": ["a search for a fragment's layers with the learned potential PET-MAD (162 atoms): 1,801 s on 16 vCPUs (AMD EPYC).", "anneals by molecular dynamics, and relaxations with a learned potential, and not DFT (150 atoms): 136 s on one shared H100.", "relaxations with a learned potential, and not DFT (150 atoms): 1 s on one shared H100.", "rev-vdW-DF2 relaxation of a slab in our DFT code, 4 runs (150 atoms): 68 to 233 s each on 16 vCPUs (AMD EPYC, Intel Xeon).", "rev-vdW-DF2 single point on a slab in our DFT code, with a search for lower electronic states, 3 runs (150 atoms): 96 to 552 s each on 16 vCPUs (AMD EPYC, Intel Xeon).", "a search for a fragment's poses with the learned potential PET-MAD (177 atoms): 2,142 s on 16 vCPUs (Intel Xeon).", "a search for a step's saddles with the learned potential PET-MAD (177 atoms): 3,465 s on 16 vCPUs (Intel Xeon).", "rev-vdW-DF2 search for a saddle and its ends in our DFT code, with the learned potential PET-MAD choosing the steps (177 atoms): 2,762 s on 16 vCPUs (AMD EPYC).", "r²SCAN+rVV10 single point on a slab in our DFT code, with a search for lower electronic states, 2 runs (150 to 177 atoms): 295 to 1,102 s each on 16 vCPUs (AMD EPYC, Intel Xeon).", "optB88-vdW single point on a slab in our DFT code, with a search for lower electronic states, 2 runs (150 to 177 atoms): 110 to 342 s each on 16 vCPUs (AMD EPYC, Intel Xeon).", "RPBE single point on a slab in our DFT code, with a search for lower electronic states, 2 runs (150 to 177 atoms): 125 to 305 s each on 16 vCPUs (Intel Xeon).", "a run of our DFT code that needed more memory (177 atoms): 302 s on 16 vCPUs (AMD EPYC).", "rev-vdW-DF2 single point on a slab in our DFT code, with a search for lower electronic states (177 atoms): 474 s on 32 vCPUs (Intel Xeon).", "rev-vdW-DF2 force constants of an adsorbate by finite differences in our DFT code, 5 runs (177 atoms): 1,032 to 2,499 s each on 16 vCPUs (AMD EPYC, Intel Xeon)."]}